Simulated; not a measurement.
{"formula": "LaLuCu2O2S2", "space_group": "P4mm", "property": "refractive index and optical absorption", "method": {"name": "r²SCAN by independent particles, moved to HSE06's gap, without excitons, local fields, phonons or spin–orbit coupling", "program": "dft", "known_error": "In our tests on 54 crystals with direct gaps over 1.2 eV, it missed the refractive index measured below the gap by 3% on average, while Abbe numbers were about a quarter too high, and absorption near the edge was often only half the measured."}, "notes": ["r²SCAN misplaces the f levels of La, so the transitions from or to them are unreliable.", "r²SCAN puts lutetium's filled 4f level too high, so it may form the valence top here or mix into it, where a real crystal's doesn't.", "The onsets share the error of HSE06's gap. In our tests on 80 compounds of Cu or Ag, HSE06 missed the measured gap by 0.35 eV on average, and was usually too narrow.", "The remaining notes are on the crystal's structure and ground state.", "r²SCAN binds monovalent Cu in oxides too weakly against divalent Cu and the metal, by about 0.1 eV for each Cu atom in our test against measurement. So it makes Cu₂O unstable against CuO and Cu, though the real one is stable.", "r²SCAN puts Cu's and Ag's filled d levels too high, so such a compound's gap is typically 0.6 to 1.1 eV too narrow, and can close."], "values": {"refractive_index_at_long_wavelengths": 2.53, "electronic_permittivity": 6.4, "refractive_index_at_589_nm": 2.7, "refractive_index_at_589_nm_by_polarisation": {"across c": 2.75, "along c": 2.58}, "birefringence_at_long_wavelengths": 0.114, "birefringence_at_589_nm": 0.174, "abbe_number": null, "onset_of_direct_absorption_at_1_per_μm_eV": 2.49, "onset_above_band_gap_eV": 0.06, "onset_of_direct_absorption_at_10_per_μm_eV": 3.57, "direct_absorption_at_589_nm_per_μm": 0, "efficiency_of_an_ideal_solar_cell_0.5_μm_thick_by_direct_absorption_percent": 11.9}, "structure": {"cell": {"a": 3.868, "c": 8.406}, "sites": [["La", "1a", 0, 0, 0], ["Lu", "1b", 0.5, 0.5, 0.2824], ["Cu", "2c", 0.5, 0, 0.6357], ["O", "2c", 0.5, 0, 0.1605], ["S", "1a", 0, 0, 0.4751], ["S", "1b", 0.5, 0.5, 0.8109]], "relaxed_in": "r²SCAN", "starting_structure": "a calculated one from the Open Quantum Materials Database"}, "ground_state": {"method": "r²SCAN", "program": "dft", "energy_above_hull_meV_per_atom": 50, "magnetic_order": "none"}, "notes_on_the_results": {"notes": ["Every transition is moved up by 0.73 eV, which makes the least direct gap 2.43 eV, as in HSE06. That is also its band gap.", "The transition across r²SCAN's least direct gap, at Γ, is allowed: its Kane energy 2|p|²/m is 1.38 eV, as a mean over polarisations (2.1 across c and 0.00 along c). That is summed over the 2 transitions within about 0.03 eV of the lowest.", "Some polarisation reaches 1 per μm at 2.46 eV, and at 2.97 eV all of them do, a spread of 0.51 eV. By axis, it is first reached at 2.46 eV across c and 2.97 eV along c.", "Up to 9 eV, the mean ε₂, smoothed by 0.1 eV, has peaks of 8.0 at 4.6 eV and 9.5 at 7.7 eV.", "The mean index rises by 0.1845 from 656 to 486 nm, for an Abbe number of 9.2, which doesn't count, since the crystal absorbs at or near those wavelengths.", "Sunlight (AM1.5G) offers 7.1 mA/cm² above the band gap of 2.43 eV, of which a film 500 nm thick on a mirror, with no reflection at its front, absorbs 6.1. With only the radiative loss of a perfect absorber with that gap, a film's efficiency would be 11.9%."]}, "run_times": {"this_property": ["HSE06 single point with band energies (8 atoms, 72 k-points, bands at 2 k-points): 22 s on 16 vCPUs (Intel Xeon).", "r²SCAN single point with independent-particle optics (8 atoms, 128 k-points, 93 bands, k·p interpolation between the k-points): 31 s on 4 vCPUs (Intel Xeon).", "r²SCAN single point with independent-particle optics (8 atoms, 128 k-points, 1 k-point for the optics, 30 empty bands): 13 s on 4 vCPUs (Intel Xeon).", "Together these used 8.8 vCPU-minutes."]}}